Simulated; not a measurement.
{"formula": "RbCeMgBr6", "space_group": "P-31c", "property": "effective masses", "method": {"name": "r²SCAN+U without spin–orbit coupling or phonons, as the bare bands' conductivity masses, averaged over each edge's carriers at 300 K", "program": "The DFT code and BoltzTraP2 26.3.1"}, "notes": ["A carrier's mass is the harmonic mean over directions.", "The distance to the next band is the least at one k-point, among the states within 0.1 eV of the edge.", "A density-of-states mass is that of one band with both spins which would hold as many carriers.", "Spin–orbit coupling splits a degenerate valence top, and can make the holes' density-of-states mass lighter.", "The moments are held in their order, which a real crystal may have lost at 300 K. Another order, even of nearly the same energy, can halve or double a heavy mass.", "Values are capped at 50 mₑ. A heavier mass is only rough, and the interpolation's noise can make it far too light.", "These masses can depend strongly on the U, and with the same U two codes differed by a quarter in one of our tests. Real carriers in such a crystal may hop as small polarons, which are left out.", "Coordinates of k are in the reciprocal axes of the conventional cell.", "The remaining notes are on the crystal's structure and ground state.", "In our tests on UO₂, CeO₂ and CeF₃, the gap in r²SCAN+U was about 1 to 3 eV too narrow (against the measured gaps in Chen and Kaltsoyannis, J. Phys. Chem. C 126, 11426, 2022; Lukens et al., Chemical Science, 2023; and Itoh et al., Journal of Luminescence, 2009).", "r²SCAN+U can choose the wrong magnetic order, or give one to a crystal that really has none."], "caution": "Some of these results are doubtful; see the notes after them.", "values": {"electron_mass_mₑ": "over 50", "electron_masses_by_direction_mₑ": {"in the ab plane": "over 50", "along c": "over 50"}, "electron_density_of_states_mass_mₑ": 29, "effective_density_of_conduction_states_at_300_K_per_cm3": 4e+21, "conduction_bottom_at": "M", "distance_to_the_next_conduction_band_of_its_spin_eV": 0.0, "distance_to_the_conduction_bottom_of_the_other_spin_eV": 0.85, "hole_mass_mₑ": "over 50", "hole_masses_by_direction_mₑ": {"in the ab plane": "over 50", "along c": "over 50"}, "hole_density_of_states_mass_mₑ": 23, "effective_density_of_valence_states_at_300_K_per_cm3": 2.7e+21, "valence_top_at": "M", "distance_to_the_next_valence_band_of_its_spin_eV": 0.0, "distance_to_the_valence_top_of_the_other_spin_eV": 1.45}, "structure": {"cell": {"a": 7.298, "c": 14.984}, "sites": [["Rb", "2b", 0, 0, 0], ["Ce", "2c", "1/3", "2/3", 0.25], ["Mg", "2d", "2/3", "1/3", 0.25], ["Br", "12i", 0.0238, 0.3806, 0.6437]], "relaxed_in": "r²SCAN+U (U = 1 eV on Ce)", "starting_structure": "a calculated one from the Alexandria database"}, "ground_state": {"method": "r²SCAN+U", "program": "dft", "energy_above_hull_meV_per_atom": 32, "magnetic_order": "ferromagnetic", "kind_of_order_is_decided_in_this_method": false}, "notes_on_the_results": {"notes": ["Electrons, whose edge lies at M: 220 mₑ in the ab plane and 7500 along c, with a harmonic mean of 330. Their density-of-states mass, that of one band with both spins which would hold as many carriers as all their valleys do, is 29.3 mₑ. Two bands of one spin meet at the edge, to within 5 meV. The other spin's edge lies about 0.85 eV higher.", "Holes, whose edge lies at M: 5100 mₑ in the ab plane and over 100000 along c, with a harmonic mean of 7500. Their density-of-states mass, that of one band with both spins which would hold as many carriers as all their valleys do, is 22.7 mₑ. Two bands of one spin meet at the edge, to within 5 meV. The other spin's edge lies about 1.45 eV lower.", "HSE06 puts the conduction bottom near k = (0.67, −0.33, 0.18), so the electrons' masses may differ from these.", "HSE06 puts the valence top near k = (0.67, −0.33, 0.18), so the holes' masses may differ from these.", "The gap of these bands, 2.14 eV, is well under HSE06's, 4.81, so their edges may be other states than the real ones, or have other shapes.", "The conduction band may be cerium's 4f, which r²SCAN misplaces.", "The remaining notes are on the crystal's structure and ground state.", "The magnetic order is undecided, since the lowest states are too close to rank with confidence. The spins lie 7.3 Å or more apart and hardly couple, so they would be paramagnetic at all but the lowest temperatures."], "on_the_method": {"known_error": "We have no test on magnets or on bands as narrow as its electrons' and holes', whose masses depend strongly on the functional and the U, and whose real carriers often hop as small polarons."}}, "run_times": {"this_property": ["r²SCAN+U single point with band energies, 5 runs (18 atoms, 75 k-points, spin-polarised): from 29 s (bands at 1 k-point) to 5.1 min (bands at 320 k-points) on 16 vCPUs (Intel Xeon), summing to 10 min.", "BoltzTraP2, band interpolation and Boltzmann transport (18 atoms, 8 bands, 17 irreducible k-points): 3 s on 4 vCPUs (AMD EPYC).", "Together these used 2.7 vCPU-hours."]}}